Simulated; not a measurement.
{"series": "added H (3 for each (1×1) cell), on bare (100) faces of the class: metallic nitride", "what_changes": "the material, and with it the slab's cell and thickness", "about": "These values are gathered from the members' own records, and the series may have further members that aren't given here. A pair of members is compared in the methods that have both. The methods disagree on it if two put it in opposite orders, each by more than any stated margin, and it's otherwise too close to tell if one is within that margin. Signs are counted likewise. A percentage is null where the mean size is within the margin. Agreement between methods doesn't show that they're right.", "quantities": [{"quantity": "the mean energy of 1/2 H₂(g) → H(surface), in eV", "methods_and_checks": ["r²SCAN+rVV10, on the lowest structures that a search on learned potentials and DFT's relaxations found. A mean or a change counts from the starting surface. RPBE and rev-vdW-DF2 are single points on the r²SCAN+rVV10 structures and lattice, and of those only rev-vdW-DF2 has dispersion. The cell keeps the untreated lattice, so a modified layer can be strained. Energies have no zero-point, thermal or spin–orbit terms, and none is a barrier. These values haven't been checked against measurements."], "members": [{"member": "bare HfN(100), at 29.4 per nm²", "note": "Back bonds broken in the cell: 10. Added atoms that lie beneath a neighbour, other than H on N, O or a halogen: 4. Formed, and still on the surface: 2 NH₃ (2 bonded to an atom of the surface). Its own record lists a doubt.", "r²SCAN+rVV10": -0.24, "RPBE": -0.04, "rev-vdW-DF2": -0.14}, {"member": "bare ZrN(100), at 28.6 per nm²", "note": "Back bonds broken in the cell: 10. Added atoms that lie beneath a neighbour, other than H on N, O or a halogen: 4. Formed, and still on the surface: 2 NH₃ (2 bonded to an atom of the surface). Its own record lists a doubt.", "r²SCAN+rVV10": -0.14, "RPBE": 0.07, "rev-vdW-DF2": -0.04}], "agreement": {"margin": 0.03, "all methods": {"on_each_member's_sign": {"agree": 1, "disagree": 1}, "on_each_pair's_order": {"agree": 1, "disagree": 0}}, "RPBE against r²SCAN+rVV10": {"on_each_member's_sign": {"agree": 1, "disagree": 1}, "on_each_pair's_order": {"agree": 1, "disagree": 0}, "mean_difference": 0.205, "mean_absolute_difference_as_percent_of_the_mean_size": 107.9, "mean_absolute_difference_in_changes_between_members_as_percent_of_their_mean_size": 10.0}, "rev-vdW-DF2 against r²SCAN+rVV10": {"on_each_member's_sign": {"agree": 2, "disagree": 0}, "on_each_pair's_order": {"agree": 1, "disagree": 0}, "mean_difference": 0.1, "mean_absolute_difference_as_percent_of_the_mean_size": 52.6, "mean_absolute_difference_in_changes_between_members_as_percent_of_their_mean_size": 0.0}}}, {"quantity": "the change of the work function, in eV", "methods_and_checks": ["r²SCAN+rVV10, on the lowest structures that a search on learned potentials and DFT's relaxations found. A mean or a change counts from the starting surface. RPBE and rev-vdW-DF2 are single points on the r²SCAN+rVV10 structures and lattice, and of those only rev-vdW-DF2 has dispersion. The cell keeps the untreated lattice, so a modified layer can be strained. Energies have no zero-point, thermal or spin–orbit terms, and none is a barrier. These values haven't been checked against measurements. A rebuilt layer's shift of levels depends on the structure that its search ended in, which all the methods share. In 76 such layers a second search moved it by a mean 22% (0.24 eV) in r²SCAN+rVV10, and by up to 2 eV, with a change of sign. It moved 78 plain overlayers' shifts by a mean 4%, and seven of those by 0.05 to 0.5 eV."], "members": [{"member": "bare HfN(100), at 29.4 per nm²", "note": "Its own record lists a doubt.", "r²SCAN+rVV10": 1.01, "RPBE": 1.13, "rev-vdW-DF2": 0.84}, {"member": "bare ZrN(100), at 28.6 per nm²", "note": "Its own record lists a doubt.", "r²SCAN+rVV10": 1.46, "RPBE": 1.51, "rev-vdW-DF2": 1.23}], "agreement": {"margin": 0.03, "all methods": {"on_each_member's_sign": {"agree": 2, "disagree": 0}, "on_each_pair's_order": {"agree": 1, "disagree": 0}}, "RPBE against r²SCAN+rVV10": {"on_each_member's_sign": {"agree": 2, "disagree": 0}, "on_each_pair's_order": {"agree": 1, "disagree": 0}, "mean_difference": 0.085, "mean_absolute_difference_as_percent_of_the_mean_size": 6.9, "mean_absolute_difference_in_changes_between_members_as_percent_of_their_mean_size": 15.6}, "rev-vdW-DF2 against r²SCAN+rVV10": {"on_each_member's_sign": {"agree": 2, "disagree": 0}, "on_each_pair's_order": {"agree": 1, "disagree": 0}, "mean_difference": -0.2, "mean_absolute_difference_as_percent_of_the_mean_size": 16.2, "mean_absolute_difference_in_changes_between_members_as_percent_of_their_mean_size": 13.3}}}]}